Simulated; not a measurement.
{"formula": "Ba2Pd2Ag15", "space_group": "R-3m", "property": "optical response and colour of a metal", "method": {"name": "r²SCAN", "program": "dft", "known_error": "In our tests on 21 metals, its reflectance near 633 nm missed the measured one by 4 percentage points in the median, but by 19 to 28 in copper, TiN and AuAl₂, and in an earlier test by 38 in VN."}, "notes": ["The spectrum is that of independent particles, without local fields or spin–orbit coupling. The free electrons' damping isn't calculated, but taken as 0.1 eV. The transitions between bands are smeared by 0.1 eV, and their lifetimes, which would smooth peaks and dips, are left out.", "A reflectance is a flat surface's at normal incidence, and the colour is that of its mirror reflection in daylight. They and ε are means over polarisations. The film is free-standing and has that mean ε, and the sunlight is AM1.5G. The sphere is far smaller than the wavelength, and a value for a range is a mean over photon energy.", "r²SCAN puts the filled d bands of Ag too high, so any transitions from them begin too low, in a true metal by some tenths of an eV.", "The lowest plasmon is taken as the first energy at which ε₁ rises through zero with an ε₂ under 2, or under 5 if that zero is sharp."], "values": {"unscreened_plasma_energy_of_free_electrons_eV": 4.36, "least_unscreened_plasma_energy_over_polarisations_eV": 3.96, "polarisation_of_plasmon_and_onset": "along c", "lowest_plasmon_eV": null, "interband_onset_eV": null, "reflectance_percent": {"450 nm": 54, "550 nm": 64, "633 nm": 71, "650 nm": 72}, "permittivity_at_633_nm": {"ε1": -11, "ε2": 9.2}, "interband_ε2": {"0.5 eV": 111, "0.75 eV": 48, "1 eV": 30, "1.25 eV": 25, "1.5 eV": 16, "2 eV": 8.7, "3 eV": 5.6, "5 eV": 4.2}, "plasmonic_quality_−ε1/ε2_at_633_nm": 1.2, "colour_CIELAB": {"L*": 84, "a*": 1, "b*": 8, "C*": 8}, "sunlight_absorbed_by_an_opaque_piece_percent": 29, "daylight_through_a_10_nm_film_percent": 42, "width_of_hyperbolic_range_eV": 0.0, "absorption_of_a_small_sphere_in_water_um2_per_um3": {"400 to 700 nm": 33, "700 to 1350 nm": 4.0}, "mean_interband_ε2_from_800_to_2500_nm": 39}, "structure": {"cell": {"a": 9.737, "c": 14.035}, "sites": [["Ba", "6c", 0, 0, 0.333], ["Pd", "6c", 0, 0, 0.098], ["Ag", "9d", 0.5, 0, 0.5], ["Ag", "18f", 0.2881, 0, 0], ["Ag", "18h", 0.1652, 0.8348, 0.1796]], "relaxed_in": "r²SCAN", "starting_structure": "a calculated one from the Alexandria database"}, "ground_state": {"method": "r²SCAN", "program": "dft", "energy_above_hull_meV_per_atom": 44, "magnetic_order": "none"}, "notes_on_the_results": {"notes": ["The free electrons' plasma energy is 4.36 eV (4.0 across c and 5.1 along c). The plasmon is given for light polarised along c, where the crystal conducts best. That polarisation's ε₁ first rises through zero at 4.17 eV, but with an ε₂ of 4.2 that is too damped to count as a plasmon. With such a loss a zero counts only if its width is under a fifth of its energy, and this one's width is 2.41 eV. That polarisation has no plasmon up to 22 eV. By axis, the lowest plasmons are: 7.52 eV across c and none under 8 eV (a zero at 4.17 eV is too damped) along c.", "For light polarised along c, the ε₂ of the transitions between bands is already over 1 at 0.3 eV, the lowest energy that is looked at, so no onset is given.", "At 633 nm, depending on the polarisation, it reflects 72% across c and 67% along c, a contrast of 5 points.", "Between 0.5 and 5 eV, a small sphere of it in water absorbs with its most prominent peak at 3.32 eV, where its cross-section for each volume is 79 μm² per μm³ and ε is −2.7 + 4.3i for the polarisation that absorbs most. The sphere's plasmon needs ε₁ near −3.5 and a small ε₂.", "From 6.90 eV to 7.51 eV, ε₁ is negative for one polarisation and positive for another, and that is the widest of several such stretches. But to count as hyperbolic it has to be larger in size than ε₂ in both, and no such range is 0.05 eV wide. Within that stretch it comes nearest at 7.08 eV, where ε is −0.25 + 2.2i across c and 0.17 + 2.2i along c."]}, "run_times": {"this_property": ["r²SCAN single point with independent-particle optics (19 atoms, 175 k-points, 302 bands, k·p interpolation between the k-points): 14 min on 4 vCPUs (Intel Xeon)."]}}